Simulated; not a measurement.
{"formula": "CsHS2O7", "space_group": "P-1", "property": "effective masses", "method": {"name": "r²SCAN without spin–orbit coupling or phonons, as the bare bands' conductivity masses, averaged over each edge's carriers at 300 K", "program": "The DFT code and BoltzTraP2 26.3.1", "known_error": "We have no test on bands as narrow as its holes', whose masses depend strongly on the functional, and whose real carriers often hop as small polarons, while in our tests the electrons' masses of 12 semiconductors were 8% off HSE06's."}, "notes": ["A carrier's mass is the harmonic mean over directions.", "The distance to the next band is the least at one k-point, among the states within 0.1 eV of the edge.", "Values are capped at 50 mₑ. A heavier mass is only rough, and the interpolation's noise can make it far too light.", "The remaining notes are on the crystal's structure and ground state.", "The gap in r²SCAN is typically 20 to 30% too narrow, by our tests."], "values": {"electron_mass_mₑ": 0.6, "electron_masses_by_direction_mₑ": {"at 15° from [1−11]": 0.52, "at 16° from [10−1]": 0.62, "at 15° from [111]": 0.67}, "electron_density_of_states_mass_mₑ": 0.59, "effective_density_of_conduction_states_at_300_K_per_cm3": 1.1e+19, "conduction_bottom_at": "Γ", "distance_to_the_next_conduction_band_eV": 1.07, "hole_mass_mₑ": 14, "hole_masses_by_direction_mₑ": {"along a": 4.8, "at 20° from b": "over 50", "at 13° from the normal to the ab plane": "over 50"}, "hole_density_of_states_mass_mₑ": 13, "effective_density_of_valence_states_at_300_K_per_cm3": 1.1e+21, "valence_top_at": "Γ", "distance_to_the_next_valence_band_eV": 0.01}, "structure": {"cell": {"a": 5.422, "b": 7.992, "c": 8.808, "alpha": 93.66, "beta": 103.41, "gamma": 106.1}, "sites": [["Cs", "2i", 0.202, 0.3117, 0.1364], ["H", "2i", 0.1856, 0.8902, 0.3453], ["S", "2i", 0.1506, 0.3056, 0.6175], ["S", "2i", 0.482, 0.1383, 0.8208], ["O", "2i", 0.1001, 0.8534, 0.4339], ["O", "2i", 0.157, 0.4047, 0.7606], ["O", "2i", 0.1847, 0.3893, 0.4831], ["O", "2i", 0.2399, 0.0318, 0.849], ["O", "2i", 0.3524, 0.9589, 0.2282], ["O", "2i", 0.3731, 0.7085, 0.0641], ["O", "2i", 0.3903, 0.2202, 0.6521]], "relaxed_in": "r²SCAN", "starting_structure": "a calculated one from the Materials Project"}, "ground_state": {"method": "r²SCAN", "program": "dft", "energy_above_hull_meV_per_atom": 0, "magnetic_order": "none"}, "notes_on_the_results": {"notes": ["Holes, whose edge lies at Γ: 4.82 mₑ along a, 170 at 20° from b and 270 at 13° from the normal to the ab plane, with a harmonic mean of 13.8. Their density-of-states mass, with all bands and valleys, is 12.8 mₑ. At the edge's own wavevector, the next band lies 0.08 eV lower. Among the states within 0.1 eV of the edge, that vertical distance falls to about 0.01 eV."]}, "run_times": {"this_property": ["r²SCAN single point with band energies, 5 runs (22 atoms, 32 k-points): from 12 s (bands at 85 k-points) to 28 s (bands at 320 k-points) on 16 vCPUs (AMD EPYC), summing to 99 s.", "BoltzTraP2, band interpolation and Boltzmann transport (22 atoms, 3 bands, 538 irreducible k-points): 6 s on 4 vCPUs (Intel Xeon).", "Together these used 27 vCPU-minutes."]}}